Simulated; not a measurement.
{"material": "amorphous Al₈₀Sc₂₀ oxynitride with 35% N", "nominal_atomic_percent": {"Al": 35.14, "N": 19.63, "O": 36.45, "Sc": 8.79}, "how_its_cells_were_made": "The learned potential PET-MAD-S 1.6 cooled 6 melts of about 99 atoms (starting temperature 3400 to 3900 K) at 75 to 86 K/ps, with its pressure corrected to DFT's, to 45% of their starting temperature, and then to 300 K in a few ps. VASP, in r²SCAN+rVV10 without spin, then relaxed each glass's atoms and volume at 0 K. Springs kept the hot anions from pairing. So fast a quench leaves more disorder than a real glass has, and the composition may really crystallise or unmix.", "cells": 6, "density": {"method": "The volume that VASP's r²SCAN+rVV10 gave after the learned potential's quench.", "known_error": "It was 4% from the measured density (root mean square) in 45 oxide glasses and dense films.", "g_per_cm3": 3.24}, "thermal_conductivity": {"method": "Calculated by the harmonic theory of Allen and Feldman, in r²SCAN+rVV10 without spin, by our plane-wave PAW DFT code. That relaxed each cell's atoms again at its volume, to 0.003 eV/Å, and found its force constants by perturbation theory, at 500 eV and Γ. They were interpolated to 4×4×4 wavevectors, with the long-ranged forces of the Born charges. A mode's diffusivity sums its couplings to the others by the heat flux, and we gave that sum's delta function a Gaussian's standard deviation of 1.5 meV, which is four spacings of the lower half of the modes. The modes have Bose–Einstein statistics, and the structure is frozen at every temperature. Anharmonicity, the long free paths of sound waves, any electrons' heat and a film's interfaces are left out.", "known_error": "It usually reads low, and it failed its check on films. For about 55 bulk oxide glasses at room temperature, it gave a median 0.8 of the measured value, and 0.65 to 1.1 for eight in ten. About a quarter of those were measured as diffusivities, which we multiplied by our own heat capacities. For 19 oxide and nitride films the median was 0.8 too, but that range was 0.5 to 1.6, and it predicted the changes between one laboratory's films no better than assuming none. In–Zn and In–Ga–Zn oxides read 0.45 to 0.75, and no oxide of Hf or Zr could be checked. Other temperatures are nearly unchecked, and the cold values can be much lower still, as Si₃N₄'s was at 100 K.", "numerical_tests": "In tests on three to fourteen oxide cells each, other k-points, a higher cutoff or HSE06 moved the value at 300 K by under 2%. Twice the atoms moved Al₂O₃'s by 2%, and SiO₂'s by −1 ± 8%. VASP's force constants, with our own sum, agreed within 3% in two cells.", "cautions": ["Some of these results are doubtful; see the notes after them."], "at_300_k_w_per_m_k": 1.43, "its_standard_error_over_the_cells": 0.01, "by_cell_at_300_k_w_per_m_k": {"1": 1.39, "2": 1.46, "3": 1.41, "4": 1.4, "5": 1.47, "6": 1.46}, "thermal_diffusivity_at_300_k_mm2_per_s": 0.593, "by_temperature_w_per_m_k": {"100 K": 0.559, "150 K": 0.882, "200 K": 1.13, "250 K": 1.3, "300 K": 1.43, "400 K": 1.59, "500 K": 1.69, "600 K": 1.75}, "notes_on_the_results": {"cautions": ["In cells 1, 2, 3, 5 and 6, halving or doubling the Gaussian changes the value at 100 K by 10 to 13%."]}}, "minimum_thermal_conductivity": {"method": "Cahill and Pohl's formula, for comparison, with the speeds of sound from Voigt's averages of VASP's r²SCAN+rVV10 elastic constants. For those a learned potential proposed how the ions follow a strain.", "known_error": "For about 75 oxides and nitrides, the value at 300 K was a median 1.0 times the measured one, and 0.7 to 1.6 for eight in ten. Such cells' Young's moduli average about a fifth under the measured ones, so the speeds are probably a tenth low.", "longitudinal_and_transverse_speeds_km_per_s": [8.39, 4.56], "at_300_k_w_per_m_k": 1.4, "at_high_temperature_w_per_m_k": 1.9}, "thermodynamics": {"method": "Our harmonic sums over the same r²SCAN+rVV10 modes of our DFT code, at constant volume.", "known_error": "They weren't checked against measurements. They leave out anharmonicity, expansion, the glass transition and the configurational entropy.", "heat_capacity_j_per_g_k": {"100 K": 0.213, "150 K": 0.381, "200 K": 0.529, "250 K": 0.65, "300 K": 0.745, "400 K": 0.874, "500 K": 0.952, "600 K": 1.0}, "vibrational_entropy_at_300_k_j_per_k_and_mole_of_atoms": 13.5, "zero_point_energy_mev_per_atom": 88.1}, "vibrations": {"method": "Our sums over the same harmonic r²SCAN+rVV10 modes and Allen–Feldman diffusivities of our DFT code, with the cells pooled. A participation ratio is 1 where all atoms share a mode's energy equally.", "known_error": "They weren't checked against measurements. In four cells of various glasses, VASP's wavenumbers agreed within about 5 cm⁻¹ (root mean square). So small a cell describes the lowest band poorly, and overstates a localised mode's participation ratio.", "columns": ["per cent of the modes", "their mean diffusivity in mm²/s", "per cent of the conductivity at 300 K", "their mean participation ratio at Γ", "per cent of the infrared intensity at Γ, by the Born charges of every cell"], "by_wavenumber_per_cm": {"0 to 100": [2.0, 1.62, 8.0, 0.23, 0.4], "100 to 200": [11.0, 0.814, 21.9, 0.41, 2.6], "200 to 300": [15.6, 0.69, 24.5, 0.46, 5.7], "300 to 400": [14.5, 0.628, 18.7, 0.49, 8.7], "400 to 500": [12.7, 0.514, 11.6, 0.46, 12.4], "500 to 600": [12.3, 0.378, 6.9, 0.41, 17.8], "600 to 700": [11.2, 0.289, 3.9, 0.33, 23.2], "700 to 800": [10.3, 0.256, 2.5, 0.26, 18.0], "800 to 900": [7.5, 0.265, 1.5, 0.2, 8.3], "900 to 1000": [2.7, 0.214, 0.4, 0.09, 2.7], "1000 to 1100": [0.2, 0.114, 0.0, 0.02, 0.2]}}, "dielectric_response": {"method": "Perturbation theory in r²SCAN+rVV10 by our DFT code, on a shifted 2×2×2 mesh, with the ions' part from the harmonic modes at Γ. One soft mode can dominate that part in a cell, so these are medians over every cell.", "known_error": "These weren't themselves checked against measurements. In 356 oxide cells both constants were a median 2% above those of a method in VASP, whose static constant erred by about 25% against measured oxides. That one was 1.6 to 1.8 times too high for five of nine films with much La or Zr, and only 0.4 to 0.6 of the four highest measured constants, those of Nb₂O₅, SrTa₂O₆, LaLuO₃ and a bismuth borate.", "electronic_dielectric_constant": 3.72, "static_dielectric_constant": 11.2, "mean_born_charges_e": {"Al": 2.68, "N": -2.43, "O": -2.12, "Sc": 3.45}}, "run_times": ["r²SCAN+rVV10 relaxation, perturbation theory with a field and Allen–Feldman sums in our DFT code, 6 runs (98 to 100 atoms): 339 to 396 s each on 16 vCPUs (AMD EPYC)."]}